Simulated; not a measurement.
{"formula": "Mg5Pd6Bi", "space_group": "Cmmm", "property": "plasma frequency and Fermi velocity", "method": {"name": "r²SCAN", "program": "The DFT code and BoltzTraP2 26.3.1", "known_error": "In our tests on 28 metals, its plasma frequencies missed the measured ones by 13% in the median and were mostly too high, most of all in the magnets Fe and FeSn, at 1.7 and 2.6 times the measured."}, "notes": ["BoltzTraP2 interpolated the bands from 1222 irreducible k-points. The sums over the Fermi surface are at 300 K, without spin–orbit coupling. The plasma frequency is Drude's, unscreened. All electrons are taken to have one mean free path λ, which isn't calculated. Correlations that make electrons heavier are left out."], "structure": {"cell": {"a": 4.552, "b": 13.704, "c": 6.388}, "sites": [["Mg", "2a", 0, 0, 0], ["Mg", "4i", 0, 0.333, 0], ["Mg", "4j", 0, 0.3311, 0.5], ["Pd", "4l", 0, 0.5, 0.2341], ["Pd", "8n", 0, 0.1715, 0.2461], ["Bi", "2d", 0, 0, 0.5]], "relaxed_in": "r²SCAN", "starting_structure": "a calculated one from the Alexandria database"}, "values": {"plasma_frequency_eV": 5.06, "rms_fermi_velocity_1e5_m_per_s": 6.75, "resistivity_times_mean_free_path_1e-16_ohm_m2": 13.7, "lowest_plasma_frequency_eV": 5.01, "highest_plasma_frequency_eV": 5.15, "resistivity_times_mean_free_path_along_best_axis_1e-16_ohm_m2": 13.0, "resistivity_times_mean_free_path_along_worst_axis_1e-16_ohm_m2": 14.8}, "ground_state": {"method": "r²SCAN", "program": "dft", "energy_above_hull_meV_per_atom": 29, "magnetic_order": "none"}, "notes_on_the_results": {"notes": ["The plasma frequency is 5.15 eV along a, 5.03 along c and 5.01 along b, with a root mean square of 5.06. On their own k-mesh, these sums have 0.36 states per eV and atom at the Fermi level.", "The resistivity times λ is 13.0 × 10⁻¹⁶ Ω m² along a, 13.4 along c and 14.8 along b, with a harmonic mean of 13.7.", "The remaining notes are on the crystal's structure and ground state.", "The crystal's relaxation began in space group P2/m with 12 atoms in the primitive cell, and ended within 0.03 Å of the higher symmetry of space group Cmmm."]}, "run_times": {"this_property": ["r²SCAN single point with band energies, 8 runs (12 atoms, 216 k-points): from 10 s (bands at 80 k-points) to 22 s (bands at 611 k-points) on 16 vCPUs (AMD EPYC), summing to 2.2 min.", "BoltzTraP2, band interpolation and Boltzmann transport, 4 runs (12 atoms, 7 bands): from 8 s (80 irreducible k-points) to 22 s (1,222 irreducible k-points) on 4 vCPUs, summing to 53 s.", "Together these used 39 vCPU-minutes."]}}